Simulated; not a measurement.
{"title": "The residual resistivity of Ru (hcp) with F on sites of Ru, 3.1 for each 100 of all its sites", "composition, at.%": {"Ru": 96.9, "F": 3.1}, "the perfect crystal": "Ru (hcp), P6_3/mmc (194)", "series": ["The residual resistivity of Ru (hcp) with F on sites of Ru", "The residual resistivity of Ru (hcp) with defects, about 3 for each 100 of all the crystal's sites", "The residual resistivity of metals with F on sites of the host, about 3 for each 100 of all the crystal's sites"], "method": "The Kubo–Greenwood formula, summed by our own script on the levels and velocities of plane-wave PAW DFT in VASP 6.6.1, in r²SCAN, PBEsol and LDA, all on structures that PBEsol relaxed at 520 eV on 2×2×2 k-points. Each method has one self-consistent run on each cell, on 8 other inequivalent k-points, at 400 eV, with a Gaussian smearing of 0.1 eV and the PBE PAW datasets F and Ru. The runs have no spin, and no moments were tried. A periodic cell conducts perfectly by itself, so each one's conductivity, as a mean over directions, was summed with an added scattering rate η of 0.1 to 0.5 eV (a Lorentzian's half width), and fitted to 1/(ρ + aη) + cη. The result is the cells' mean ρ, and the extrapolation is our own. The atoms are at rest, so it leaves out phonons, as well as grain boundaries, surfaces, spin–orbit coupling and localisation beyond the cell.", "structures found by": "Three supercells of different shapes each had 192 Ru sites. In each, 6 random Ru atoms were replaced by F. Each cell was shaken and relaxed on the learned potential PET-MAD, and PBEsol then relaxed its atoms and its cell. The disorder is frozen in, and wasn't annealed. We didn't calculate whether the crystal would hold so much, or would hold it in this form, so a real film may instead have other defects, clusters or a second phase.", "our tests": "We compared about 680 of our results with about 3 defects for each 100 sites, in PBEsol, with the dilute limit by another method and program, which they needn't match exactly. In hosts with ample carriers, about 530 defects with no spin gave a median of 0.99 times that limit, with four fifths between 0.78 and 1.22 times, and all between 0.3 and 2.5. Another 70 weak scatterers, whose limit is under 5 µΩ·cm, gave 0.8 to 2.3 times, and 34 that were run with spin 0.2 to 1.9. In semimetals and other hosts with few carriers, 46 gave 0.1 to 3.3 times. That leaves out the cases that we call unresolved and ten whose guests lay in another place, and no larger amount was compared. The functionals share these errors, so their spread is no bound on them.", "lab check": "This method narrowly passed its lab check on crystals. r²SCAN (or PBEsol, for three with moments) was off by a factor of 1.32 on average, where our limit for passing is 1.35, against the measured residual resistivities of 21 crystals with 2 to 26% of vacancies or solutes. It gave 0.6 to 1.3 times the measured value, but 3.5 times for one nitride whose perfect crystal is unstable. It put in the right order all ten pairs that differ only in amount, and whose measured values differ by over 20%. None had interstitials or exchanged atoms, and none was of NiAl, TiN, Ru, Mo, Rh or Ir.", "doubts": ["Some of these results are doubtful; see the notes after them."], "results": {"r²SCAN": {"the residual resistivity, in µΩ·cm": 24.9, "the same from each cell alone, µΩ·cm": [22.7, 26.9, 25.0], "the same from η of 0.2 to 0.6 eV, µΩ·cm": 25.7, "the same for the perfect crystal, which should give zero, µΩ·cm": 0.3, "states at the Fermi level, per eV and atom": 0.79, "the perfect crystal's states there": 0.83}, "PBEsol": {"the residual resistivity, in µΩ·cm": 24.8, "the same from each cell alone, µΩ·cm": [22.8, 26.6, 24.9], "the same from η of 0.2 to 0.6 eV, µΩ·cm": 25.6, "the same for the perfect crystal, which should give zero, µΩ·cm": 0.3, "states at the Fermi level, per eV and atom": 0.82, "the perfect crystal's states there": 0.85}, "LDA": {"the residual resistivity, in µΩ·cm": 24.6, "the same from each cell alone, µΩ·cm": [22.6, 26.4, 24.7], "the same from η of 0.2 to 0.6 eV, µΩ·cm": 25.4, "the same for the perfect crystal, which should give zero, µΩ·cm": 0.3, "states at the Fermi level, per eV and atom": 0.82, "the perfect crystal's states there": 0.86}}, "the methods' range, as % of their mean": 1, "the resistivity over the number of defects for each 100 of all the sites, µΩ·cm": {"r²SCAN": 8.0, "PBEsol": 7.9, "LDA": 7.9}, "each element's rough share of the states at the Fermi level within the atoms' spheres, in r²SCAN, %": {"Ru": 99, "F": 1}, "the relaxed cells, in PBEsol": {"density, g/cm³": 12.4, "the perfect crystal's density, g/cm³": 12.7, "swelling over the perfect crystal with as many sites, % by volume (unsure by 0.5 points or more)": -0.1, "the largest principal strain of any cell against the perfect crystal, at equal volumes, % (unsure by up to 2 points)": 0.2, "rms move of the atoms from their sites, Å": 0.13, "shortest and typical distance from an atom of the first element to the nearest of the second, Å": {"F–F": [2.23, 2.74], "F–Ru": [2.05, 2.19], "Ru–Ru": [2.5, 2.6]}}, "the first cell": {"vectors, Å": [[5.378, -9.314, -8.476], [10.741, 0.008, 8.458], [-5.379, -9.301, 8.46]], "atoms, Å": [["F", 0.01, -7.75, 1.72], ["F", 6.73, -8.27, -1.77], ["F", 6.71, -10.37, -2.51], ["F", 5.91, -1.9, 3.43], ["F", 7.53, -2.76, 4.93], ["F", 0.82, -4.15, -1.27], ["Ru", 1.35, -14.74, 1.05], ["Ru", 2.71, -15.52, 3.16], ["Ru", 0.0, -12.42, 1.04], ["Ru", 1.34, -13.18, 3.16], ["Ru", 0.0, -12.4, 5.27], ["Ru", 1.32, -13.17, 7.4], ["Ru", -1.34, -10.08, 5.27], ["Ru", -0.01, -10.85, 7.41], ["Ru", -2.69, -7.75, 5.28], ["Ru", -1.36, -8.55, 7.41], ["Ru", 2.68, -17.06, 1.05], ["Ru", 4.02, -17.83, 3.15], ["Ru", 4.02, -14.73, 5.27], ["Ru", 5.38, -15.5, 7.39], ["Ru", 2.67, -12.39, 1.05], ["Ru", 4.03, -13.18, 3.15], ["Ru", 2.68, -12.41, 5.29], ["Ru", 4.02, -13.2, 7.39], ["Ru", 1.36, -10.12, 1.04], ["Ru", 2.69, -10.85, 3.16], ["Ru", 1.35, -10.07, 5.27], ["Ru", 2.69, -10.85, 7.39], ["Ru", 1.33, -10.06, 9.48], ["Ru", 2.75, -10.82, 11.6], ["Ru", 1.37, -8.55, 3.17], ["Ru", -0.01, -7.75, 5.29], ["Ru", 1.34, -8.53, 7.4], ["Ru", -0.01, -7.76, 9.52], ["Ru", 1.35, -8.47, 11.61], ["Ru", -1.33, -5.4, 5.27], ["Ru", 0.0, -6.2, 7.41], ["Ru", 4.03, -14.73, 1.04], ["Ru", 5.38, -15.5, 3.15], ["Ru", 2.68, -12.42, -3.2], ["Ru", 4.03, -13.18, -1.07], ["Ru", 6.72, -14.72, 5.27], ["Ru", 8.06, -15.49, 7.39], ["Ru", 5.37, -12.41, 1.04], ["Ru", 6.72, -13.18, 3.15], ["Ru", 5.37, -12.4, 5.27], ["Ru", 6.72, -13.17, 7.4], ["Ru", 5.36, -12.4, 9.5], ["Ru", 6.72, -13.17, 11.64], ["Ru", 3.99, -10.08, -3.2], ["Ru", 5.32, -10.89, -1.06], ["Ru", 4.04, -10.08, 1.03], ["Ru", 5.38, -10.86, 3.16], ["Ru", 4.03, -10.08, 5.26], ["Ru", 5.37, -10.85, 7.4], ["Ru", 4.03, -10.07, 9.51], ["Ru", 5.33, -10.86, 11.65], ["Ru", 2.68, -7.76, -3.19], ["Ru", 3.97, -8.54, -1.08], ["Ru", 2.72, -7.76, 1.05], ["Ru", 4.03, -8.53, 3.16], ["Ru", 2.68, -7.76, 5.27], ["Ru", 4.03, -8.52, 7.4], ["Ru", 2.69, -7.74, 9.51], ["Ru", 4.03, -8.52, 11.62], ["Ru", 8.07, -17.05, 5.28], ["Ru", 9.41, -17.84, 7.4], ["Ru", 1.37, -5.35, 1.01], ["Ru", 2.68, -6.19, 3.12], ["Ru", 1.33, -5.44, 5.27], ["Ru", 2.68, -6.21, 7.4], ["Ru", 6.72, -14.74, 1.03], ["Ru", 8.05, -15.52, 3.15], ["Ru", 0.0, -3.08, 1.08], ["Ru", 1.34, -3.86, 3.17], ["Ru", 5.34, -12.44, -3.2], ["Ru", 6.72, -13.19, -1.1], ["Ru", 9.4, -14.73, 9.51], ["Ru", 0.0, -15.51, 3.17], ["Ru", 8.06, -12.41, 5.27], ["Ru", 9.4, -13.18, 7.38], ["Ru", 8.06, -12.38, 9.51], ["Ru", -1.35, -13.18, 3.17], ["Ru", 6.72, -10.05, 1.04], ["Ru", 8.06, -10.85, 3.16], ["Ru", 6.71, -10.08, 5.27], ["Ru", 8.04, -10.86, 7.38], ["Ru", 6.71, -10.08, 9.52], ["Ru", 8.06, -10.85, 11.63], ["Ru", 6.72, -10.08, 13.76], ["Ru", -2.68, -10.85, 7.41], ["Ru", 5.32, -7.73, -3.2], ["Ru", 5.37, -7.77, 1.05], ["Ru", 6.72, -8.53, 3.13], ["Ru", 5.38, -7.74, 5.28], ["Ru", 6.71, -8.54, 7.38], ["Ru", 5.39, -7.75, 9.51], ["Ru", 6.71, -8.52, 11.62], ["Ru", 5.36, -7.75, 13.74], ["Ru", -4.03, -8.52, 7.41], ["Ru", 4.03, -5.44, -3.18], ["Ru", 5.36, -6.17, -1.05], ["Ru", 4.02, -5.43, 1.04], ["Ru", 5.37, -6.21, 3.16], ["Ru", 4.01, -5.41, 5.28], ["Ru", 5.36, -6.2, 7.4], ["Ru", 4.02, -5.42, 9.51], ["Ru", 5.37, -6.19, 11.63], ["Ru", 9.4, -14.73, 5.27], ["Ru", 10.74, -15.5, 7.38], ["Ru", -2.71, -12.4, 5.28], ["Ru", 4.06, -3.9, -1.07], ["Ru", 2.68, -3.11, 1.08], ["Ru", 4.0, -3.92, 3.14], ["Ru", 2.74, -3.15, 5.26], ["Ru", 4.01, -3.87, 7.4], ["Ru", 8.06, -12.4, 1.03], ["Ru", 9.4, -13.18, 3.15], ["Ru", 1.35, -0.78, 1.07], ["Ru", 2.69, -1.52, 3.19], ["Ru", 8.12, -10.88, -1.06], ["Ru", 0.0, -17.06, 1.05], ["Ru", 6.72, -8.56, -5.3], ["Ru", 10.74, -12.4, 5.28], ["Ru", 1.34, -13.19, -1.08], ["Ru", 9.4, -10.08, 1.02], ["Ru", 10.74, -10.85, 3.15], ["Ru", 9.4, -10.08, 5.27], ["Ru", 10.73, -10.84, 7.39], ["Ru", 9.38, -10.1, 9.49], ["Ru", 0.0, -10.85, 3.16], ["Ru", 8.12, -7.71, -3.21], ["Ru", 9.45, -8.54, -1.07], ["Ru", 8.05, -7.76, 1.05], ["Ru", 9.41, -8.54, 3.16], ["Ru", 8.07, -7.76, 5.28], ["Ru", 9.42, -8.5, 7.4], ["Ru", 8.02, -7.75, 9.5], ["Ru", -1.38, -8.55, 3.18], ["Ru", 1.35, -14.74, 5.28], ["Ru", 8.1, -6.17, -1.05], ["Ru", 6.72, -5.45, 1.05], ["Ru", 8.05, -6.18, 3.18], ["Ru", 6.71, -5.48, 5.29], ["Ru", 8.05, -6.2, 7.4], ["Ru", 6.7, -5.41, 9.5], ["Ru", 8.06, -6.19, 11.6], ["Ru", 12.09, -14.73, 5.27], ["Ru", 2.7, -15.51, -1.08], ["Ru", 5.36, -3.08, 1.04], ["Ru", 6.74, -3.97, 3.13], ["Ru", 5.3, -3.13, 5.32], ["Ru", 6.75, -3.89, 7.42], ["Ru", 10.75, -12.41, 1.04], ["Ru", 12.08, -13.18, 3.16], ["Ru", -1.32, -10.1, 9.52], ["Ru", 9.45, -10.08, -3.2], ["Ru", 10.76, -10.87, -1.08], ["Ru", 12.1, -10.08, 5.28], ["Ru", 2.69, -10.87, -1.07], ["Ru", 10.75, -7.74, 1.06], ["Ru", 12.08, -8.53, 3.16], ["Ru", 10.73, -7.75, 5.29], ["Ru", 1.34, -8.52, -1.08], ["Ru", 9.42, -5.42, 1.06], ["Ru", 10.75, -6.2, 3.17], ["Ru", 9.42, -5.44, 5.31], ["Ru", 10.74, -6.3, 7.45], ["Ru", 9.39, -5.35, 9.47], ["Ru", 0.0, -6.15, 3.17], ["Ru", 2.67, -12.4, 9.52], ["Ru", 9.42, -3.88, 3.14], ["Ru", 9.3, -3.81, 7.33], ["Ru", 8.05, -3.1, 9.51], ["Ru", -1.36, -3.87, 3.15], ["Ru", 6.68, -0.67, 5.33], ["Ru", 8.08, -1.53, 7.44], ["Ru", 12.09, -10.07, 1.05], ["Ru", 13.42, -10.85, 3.15], ["Ru", 5.38, -17.07, 5.26], ["Ru", 12.08, -8.52, -1.08], ["Ru", 13.44, -7.75, 1.05], ["Ru", 4.05, -8.53, -5.29], ["Ru", 6.71, -14.72, 9.5], ["Ru", 13.42, -6.19, 3.17], ["Ru", 12.09, -5.42, 5.26], ["Ru", 2.72, -6.25, -1.06], ["Ru", 10.76, -3.09, 5.3], ["Ru", 4.06, -10.03, 13.76], ["Ru", 10.72, -1.49, 7.41], ["Ru", 14.77, -10.07, 1.05], ["Ru", 5.41, -10.85, -5.32]]}, "notes_on_the_results": {"doubts": ["In the relaxation up to 6 of a cell's atoms on sites moved by over 0.6 Å, so many of its defects may have changed their form, and the name says only how they began."]}, "run_times": ["relaxations with the learned potential PET-MAD, and not DFT, 4 runs (192 atoms): 36 to 60 s each on 4 vCPUs (AMD EPYC, Intel Xeon).", "PBEsol relaxation, in VASP, 8 runs (192 atoms): 1,286 to 8,602 s each on 32 vCPUs (AMD EPYC, Intel Xeon).", "r²SCAN single point with optical matrix elements, in VASP, 6 runs (192 atoms): 2,486 to 4,649 s each on 32 vCPUs (AMD EPYC, Intel Xeon).", "PBEsol single point with optical matrix elements, in VASP, 6 runs (192 atoms): 1,879 to 3,718 s each on 32 vCPUs (AMD EPYC, Intel Xeon).", "LDA single point with optical matrix elements, in VASP, 6 runs (192 atoms): 1,657 to 2,646 s each on 32 vCPUs (AMD EPYC, Intel Xeon)."]}